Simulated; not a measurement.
{"formula": "TiTaCr", "space_group": "Amm2", "property": "magnetic ground state among collinear orders", "method": {"name": "r²SCAN", "program": "dft", "known_error": "On metals of V to Ni other than oxides and halides in our tests, it told rightly whether a magnet has a net moment or is an antiferromagnet in 82 of 96, made strong magnets' net moments 14% too large on average, and gave moments to 13 of 22 that have no magnetic order. Its competing phases and elements may have used any of our builds. Put on one zero, their energies agreed within 0.13 meV per atom in nine of ten, but about one magnetic run in fifty ended in another state."}, "notes": ["The moments are spins alone, and a site's is that within a sphere whose radius is about 0.4 of its atom's shortest bond.", "A label such as Ti2 counts that element's sites, in the structure's order.", "The values with spin–orbit coupling rest on a further run, with no atom moved and the spins started along c. All the others leave it out.", "The polarisation is averaged over about 0.1 eV.", "Moments that are too large can reverse the polarisation's sign, as they do in iron.", "r²SCAN puts the magnetic metals Cr, Fe and Co too low in energy beside many of their compounds, so one that has been made can seem unstable, most of all where that element is among its competing phases.", "In our tests r²SCAN made most magnetic metals' net moments too large, a few by over half. A weak moment can be several times too large, and even a large one may not be real."], "caution": "Some of these results are doubtful; see the notes after them.", "values": {"magnetic_order": "ferrimagnetic", "kind_of_order_is_decided_in_this_method": false, "net_moment_μB_per_formula_unit": 0.64, "magnetisation_T": 0.16, "site_moments_μB": {"Ti2": 0.1, "Ta1": -0.11, "Ta2": -0.1, "Cr1": 2.03, "Cr2": -1.56, "Cr3": 1.09}, "spin_polarisation_at_fermi_level_percent": 1, "with_spin_orbit": {"sizes_of_spin_moments_μB": {"Cr": {"from": 1.09, "to": 2.02}}, "net_spin_moment_μB_per_formula_unit": 0.63}, "without_it_on_the_same_k_points": {"sizes_of_spin_moments_μB": {"Cr": {"from": 1.08, "to": 2.02}}, "net_spin_moment_μB_per_formula_unit": 0.63}, "list_of_orders": [{"order": "the ground state's order (spins opposed in all of the Cr2–Cr3 pairs at 2.44 Å, all at 2.60 Å, none of the Cr1–Cr3 pairs at 4.48 Å and none of the Cr1–Cr1 pairs at 5.03 Å)", "energy_meV_per_magnetic_atom": 0}, {"order": "spins opposed in all of the Cr2–Cr3 pairs at 2.44 Å, all at 2.60 Å, half of the Cr1–Cr3 pairs at 4.48 Å and none of the Cr1–Cr1 pairs at 5.03 Å", "energy_meV_per_magnetic_atom": 10.3}, {"order": "spins opposed in none of the Cr2–Cr3 pairs at 2.44 Å, all at 2.60 Å, none of the Cr1–Cr3 pairs at 4.48 Å and all of the Cr1–Cr1 pairs at 5.03 Å (0.3 to 2.0 μB on Cr)", "energy_meV_per_magnetic_atom": 17.2}]}, "structure": {"cell": {"a": 8.459, "b": 5.114, "c": 8.665}, "sites": [["Ti", "4c", 0.2565, 0, 0], ["Ti", "4d", 0, 0.241, 0.4045], ["Ta", "4c", 0.2033, 0, 0.6619], ["Ta", "4c", 0.3255, 0, 0.3301], ["Cr", "2a", 0, 0, 0.16], ["Cr", "2b", 0.5, 0, 0.8258], ["Cr", "4e", 0.5, 0.24, 0.5831]], "relaxed_in": "r²SCAN", "starting_structure": "a calculated one from the Alexandria database"}, "ground_state": {"method": "r²SCAN", "program": "dft", "energy_above_hull_meV_per_atom": 93}, "notes_on_the_results": {"notes": ["By their coarse meshes of k-points, the list's energies can be several meV off.", "The magnetic order is undecided, since the lowest states are too close to rank with confidence. One of them has a net moment of 0.1 μB per formula unit, and the values are for another. Spins are opposed in all of the Cr2–Cr3 pairs at 2.44 Å and in none of the Cr3–Cr3 pairs at 2.45 Å.", "This is the lowest state found from 20 collinear starts. The list's distances and energies, per Cr, are from rougher runs with fewer k-points, on the structure relaxed from parallel spins. Some spins of a parallel start turned over by themselves, so there is no relaxed parallel state to compare with. The list leaves out further states, from +18.1 up."]}}